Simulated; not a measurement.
{"property": "formation energy and charge levels of a defect in a 2D semiconductor or insulator", "host": "monolayer GeSe (puckered)", "formula": "GeSe", "defect": "C on a site of Se", "symbol": "C_Se", "series": ["Atoms on a site of Se, in monolayer GeSe, with what is put in changing", "Monolayers with C on the site of an anion, with the host changing"], "method": "Plane-wave PAW DFT in our DFT code, on a free-standing monolayer that repeats only in its plane, with no symmetry and no vibrations. r²SCAN+rVV10 made 86 rough relaxations in a cell of 48 sites at one k-point, from different sites, remade bonds, random moves and net spins, and from the lowest neutral shapes among 120 relaxations in the learned potential PET-MAD and in another. r²SCAN+rVV10 relaxed the lowest few at each charge in the main cell of 100 sites at Γ, and HSE06, which has no dispersion here, relaxed the lowest few of those, and each charge's shape at the next. r²SCAN+rVV10 also tried HSE06's lowest. rev-vdW-DF2 relaxed only r²SCAN+rVV10's lowest, or failing that HSE06's. Each of these three functionals has its own lattice, which is held. Forces were brought under 0.025 eV/Å. The charges from −2 to +2 were tried. The screened hybrid is a single point on HSE06's structure. It is r²SCAN with a share of exact exchange that follows the sheet's calculated screening, from 8% at short range to 100% at long range. Spin–orbit coupling is only in the values that name it, which are single points with any moment along the normal. Each listed charge's lowest state in the main cell was tested by our DFT code's search for lower electronic states. A charged cell is corrected to a lone defect by our own form of the dielectric-slab correction (after Komsa and others, Phys. Rev. X 4, 031044), with r²SCAN+rVV10's static polarisabilities and the far atoms' potentials.", "lab_check_and_known_error": "This kind missed its lab check for levels, sites and ionisation energies, and passed it for the type of doping. The levels were measured by tunnelling in Mo and W dichalcogenides on substrates, while these sheets are free, and are themselves uncertain by 0.1 to 0.35 eV. With spin–orbit shifts added, HSE06's one-electron levels missed 21 measured depths by 0.30 eV on average (14% of the gap, against a mark of 10%), mostly by being shallower, and ordered 87% of clearly different pairs rightly. Its charge transition levels missed 12 by 0.29 eV (15%), the screened hybrid's by 0.27 (14%), and both ordered only 55% rightly. HSE06 had the measured type of doping in 24 of 26 cases, and the site, shape or spin in 10 of 14, some of them measured on thicker crystals, and two hosts' ionisation energies missed by 3% on average. Before doubtful measurements were set aside those were 25 of 29, 10 of 15 and, for three hosts, 6%. No formation energy was checked against a measurement. In r²SCAN+rVV10, and mostly in Mo and W dichalcogenides, a cell about twice as large moved formation energies and levels by 0.02 eV on average (under 1% of the mean energy or gap), though a shallow carrier's can move by 0.2. In that functional VASP repeated 49 formation energies to 0.02 eV on average (0.7% of their mean size), and 99 levels to under 0.01 eV (0.3% of the gap). In 59 cases from across this kind, a search with three times the starts found an HSE06 state that was over 0.1 eV lower (4% of a typical gap) at 10 of 195 charges, by up to 0.85 eV, though at none in a Mo or W dichalcogenide.", "definitions": "A defect counts as named while its guests stay near their sites and no other atom leaves its own by most of a bond. Other defects of the same atoms, such as swaps, weren't searched in full. Charge transition levels are thermodynamic, between the lowest shapes and spins found at each charge, and include the weakly screened energy of charging a sheet in vacuum. Of the band gaps, only the screened hybrid's and G₀W₀'s have that energy too, so a level just beyond another method's edge (a negative depth) can be inside a free sheet's gap. The screened hybrid's depths can be a few tenths of an eV too large, as its gap is mostly wider than G₀W₀'s and lacks spin–orbit coupling. A substrate or a dielectric would narrow the gap, and make donors and acceptors shallower. A carrier spreads over the cell if its mean weight on the outer half of the atoms is over 60% of that on all. A charge that is only such a carrier isn't counted, and a method that doesn't hold a charge has no value for its levels. A defect that is positive at mid-gap acts as a donor, and one that is negative as an acceptor, while a neutral one may still be a deep trap. There two charges are given where a level lies within 0.1 eV, and a neutral defect's spread carrier counts as given up. The screening length is 2π times the in-plane polarisability. One-electron levels are Kohn–Sham eigenvalues above that method's valence band, aligned by the far atoms with no charge correction. They're among the ten bands on either side of the last filled one, less those that spread over the cell. Without spin or spin–orbit coupling each holds two electrons. HSE06's solid reservoirs have r²SCAN+rVV10's cells, which are scaled to its own minimum unless they hold layers, chains or molecules. In a limit that is rich in one of the host's elements, the monolayer sets the other's, and no further compound is considered. A method in which the monolayer is unstable against its elements has no such limits. Heights count from the bent sheet, and nearest atoms are in Å from the defect's middle, with z along the normal. Moments are Hirshfeld's. A small v is a vacancy.", "notes": ["C_Se(+2) fits the model of its charge poorly, so its correction is less sure.", "C_Se(+1) is counted, in r²SCAN+rVV10 and the runs that start from it, with another shape. There: One C lies 1.07 Å inwards and 0.70 Å sideways from a site of Se, with 1 Se at 2.02 Å and 3 Ge at 2.04 (×2) and 2.08 Å. Around a taken site of Se, Ge–Ge has closed from 3.77 to 3.19 Å. Of the host's atoms, these have drawn apart: Ge–Se from 2.56 to 3.46 Å. The sheet bends by 0.4 Å across the cell.", "In the screened hybrid the charge +1 is stable over less than 0.15 eV, which is within the method's error.", "In HSE06 the charge -2 is stable over less than 0.15 eV, which is within the method's error."], "host_values": {"lattice_constants_Å": {"HSE06": [3.798, 4.605], "r²SCAN+rVV10": [3.765, 4.633], "rev-vdW-DF2": [3.96, 4.285]}, "bonds_in_HSE06_Å": {"Ge–Se": [2.52, 2.57]}, "band_gap_eV": {"HSE06": 1.91, "screened hybrid": 2.65, "r²SCAN+rVV10": 1.61, "rev-vdW-DF2": 1.19, "r²SCAN+rVV10 with spin–orbit coupling": 1.57, "G₀W₀ from r²SCAN, on HSE06's structure": 2.65}, "valence_band_from_the_vacuum_eV": {"HSE06": -5.12, "screened hybrid": -5.51, "r²SCAN+rVV10": -4.99, "rev-vdW-DF2": -4.71, "r²SCAN+rVV10 with spin–orbit coupling": -4.97}, "static_screening_length_in_r²SCAN+rVV10_Å": 46.0, "carriers_trapped_by_the_perfect_sheet": {"about": "In the same cells and methods, the sheet with no defect was searched for a pair of holes or of electrons that traps itself, from joined atoms and broken bonds, and in HSE06 for a single carrier, from a few distortions. A positive depth means that they are lower trapped than in the band, and a negative one that the state is metastable. No barrier to trapping was calculated, and none of this was checked against a measurement.", "states": [{"carriers": "an electron", "structure_in_HSE06": "No bond is made or broken. The largest moment is 0.23 μB, on Ge.", "transition": "(0/-1)", "below_the_conduction_band_eV": {"HSE06": -0.34, "screened hybrid": 0.04}}, {"carriers": "two electrons", "structure_in_HSE06": "Of the host's atoms, these have drawn together: Ge–Ge from 3.94 to 2.61 Å, Ge–Se from 3.45 to 2.61 Å and Ge–Se from 3.45 to 2.74 Å. Of the host's atoms, these have drawn apart: Ge–Se from 2.57 to 3.12 Å, Ge–Se from 2.57 to 3.16 Å and Ge–Se from 2.57 to 3.47 Å. The sheet bends by 0.3 Å across the cell.", "transition": "(0/-2)", "below_the_conduction_band_eV": {"HSE06": -0.17, "screened hybrid": 0.22, "r²SCAN+rVV10": -0.33}}]}, "formation_energy_eV_per_formula_unit": {"HSE06": -0.36, "r²SCAN+rVV10": -0.17, "rev-vdW-DF2": -0.29}}, "formation_energy_when_neutral_eV": {"from graphite and solid Se (P3_121)": {"HSE06": 4.04, "r²SCAN+rVV10": 3.82, "rev-vdW-DF2": 3.97}, "on the two limits": "They are lower bounds, since a guest's own compounds with the host's elements may form first, which can raise them by several eV.", "Ge-rich, with C from graphite": {"HSE06": 3.68, "r²SCAN+rVV10": 3.65, "rev-vdW-DF2": 3.67}, "Se-rich, with C from graphite": {"HSE06": 4.04, "r²SCAN+rVV10": 3.82, "rev-vdW-DF2": 3.97}}, "charge_with_the_Fermi_level_at_mid_gap": {"HSE06": "0", "screened hybrid": "0 or -1", "r²SCAN+rVV10": "0", "rev-vdW-DF2": "0 or -1"}, "charges_stable_within_the_gap": {"HSE06": [0, -1, -2], "screened hybrid": [1, 0, -1, -2]}, "charge_transition_levels": [{"transition": "(+2/+1)", "caution": "Some of these results are doubtful; see the notes after them.", "from_the_vacuum_eV": {"HSE06": -5.51, "screened hybrid": -5.72, "r²SCAN+rVV10": -5.47, "r²SCAN+rVV10 with spin–orbit coupling": -5.47}, "above_the_valence_band_eV": {"HSE06": -0.4, "screened hybrid": -0.21, "r²SCAN+rVV10": -0.48, "r²SCAN+rVV10 with spin–orbit coupling": -0.5}, "below_the_conduction_band_eV": {"HSE06": 2.31, "screened hybrid": 2.86, "r²SCAN+rVV10": 2.09, "r²SCAN+rVV10 with spin–orbit coupling": 2.06}, "notes_on_the_results": {"caution": ["At the charge +1, r²SCAN+rVV10 has another shape or spin than HSE06, and rev-vdW-DF2 starts from that. At the charge +2 the carrier is lower when spread over the cell in r²SCAN+rVV10, where a higher state that holds it is counted. At the charge +1 the carrier is lower when spread over the cell in HSE06 and r²SCAN+rVV10, where a higher state that holds it is counted."]}}, {"transition": "(+1/0)", "caution": "Some of these results are doubtful; see the notes after them.", "from_the_vacuum_eV": {"HSE06": -5.34, "screened hybrid": -5.43, "r²SCAN+rVV10": -5.67, "r²SCAN+rVV10 with spin–orbit coupling": -5.67}, "above_the_valence_band_eV": {"HSE06": -0.22, "screened hybrid": 0.09, "r²SCAN+rVV10": -0.68, "r²SCAN+rVV10 with spin–orbit coupling": -0.7}, "below_the_conduction_band_eV": {"HSE06": 2.13, "screened hybrid": 2.57, "r²SCAN+rVV10": 2.29, "r²SCAN+rVV10 with spin–orbit coupling": 2.27}, "notes_on_the_results": {"caution": ["At the charge +1, r²SCAN+rVV10 has another shape or spin than HSE06, and rev-vdW-DF2 starts from that. At the charge +1 the carrier is lower when spread over the cell in HSE06 and r²SCAN+rVV10, where a higher state that holds it is counted."]}}, {"transition": "(0/-1)", "from_the_vacuum_eV": {"HSE06": -4.0, "screened hybrid": -4.11, "r²SCAN+rVV10": -4.08, "rev-vdW-DF2": -4.17, "r²SCAN+rVV10 with spin–orbit coupling": -4.08}, "above_the_valence_band_eV": {"HSE06": 1.11, "screened hybrid": 1.41, "r²SCAN+rVV10": 0.91, "rev-vdW-DF2": 0.54, "r²SCAN+rVV10 with spin–orbit coupling": 0.89}, "below_the_conduction_band_eV": {"HSE06": 0.79, "screened hybrid": 1.25, "r²SCAN+rVV10": 0.7, "rev-vdW-DF2": 0.65, "r²SCAN+rVV10 with spin–orbit coupling": 0.67}}, {"transition": "(-1/-2)", "from_the_vacuum_eV": {"HSE06": -3.3, "screened hybrid": -3.29, "r²SCAN+rVV10": -3.28, "rev-vdW-DF2": -3.59, "r²SCAN+rVV10 with spin–orbit coupling": -3.28}, "above_the_valence_band_eV": {"HSE06": 1.81, "screened hybrid": 2.22, "r²SCAN+rVV10": 1.71, "rev-vdW-DF2": 1.12, "r²SCAN+rVV10 with spin–orbit coupling": 1.69}, "below_the_conduction_band_eV": {"HSE06": 0.1, "screened hybrid": 0.43, "r²SCAN+rVV10": -0.1, "rev-vdW-DF2": 0.07, "r²SCAN+rVV10 with spin–orbit coupling": -0.12}}], "agreement_of_the_methods": "HSE06, r²SCAN+rVV10 and rev-vdW-DF2 agree on the sign of the formation energy from the elements, and span 0.22 eV, or 5% of the largest. HSE06, screened hybrid, r²SCAN+rVV10 and rev-vdW-DF2 agree on its charge at mid-gap, though a level lies close to there. From the vacuum, the 3 functionals' (+2/+1) levels span 0.25 eV, or 13% of HSE06's gap. From the vacuum, the 3 functionals' (+1/0) levels span 0.33 eV, or 17% of HSE06's gap. From the vacuum, the 4 functionals' (0/-1) levels span 0.17 eV, or 9% of HSE06's gap. From the vacuum, the 4 functionals' (-1/-2) levels span 0.31 eV, or 16% of HSE06's gap.", "states": [{"charge": 2, "method": "HSE06", "net_spin_μB": 0, "structure": "One Se lies 0.27 Å outwards and 0.98 Å sideways from a site of Se, with 3 Ge at 2.44, 2.62 and 2.67 Å. From it, that site's other neighbours are 1 Ge at 3.98 Å. One C lies 0.74 Å inwards and 0.63 Å sideways from a site of Se, with 3 Ge at 1.80, 1.92 and 2.03 Å. Around a taken site of Se, Ge–Ge has closed from 3.94 to 3.18 Å and Ge–Ge has closed from 3.80 to 3.24 Å. Those two sites are 4.60 Å apart, in one plane of atoms. The sheet bends by 0.4 Å across the cell.", "Bader_charges_e": ["Se -0.66", "C -1.38"], "one_electron_levels_in_the_gap_eV": {"HSE06": ["1.40: empty, 58% on Ge, 40% on Se", "1.71: empty, 62% on Ge, 29% on Se, 9% on C"], "r²SCAN+rVV10 with spin–orbit coupling": ["0.90 (×2): empty", "1.28 (×2): empty", "1.55 (×2): empty"]}, "charge_correction_eV": 2.23, "nearest_atoms": ["Se -0.34 1.59 1.11", "C 0.34 -1.59 0.22", "Ge 0.27 -3.14 -0.68", "Ge -1.24 -0.49 0.20", "Ge 1.93 -0.52 0.86", "Ge -1.74 3.86 1.09", "Ge 0.28 1.98 -1.41", "Ge 2.38 4.50 1.03", "Se 2.22 0.33 -1.53", "Se -3.19 -1.68 1.04", "Se -3.73 2.39 0.81", "Ge -1.66 -5.15 1.40", "Ge 2.14 -5.14 1.38", "Se -1.71 0.35 -1.98", "Se 2.09 -4.54 -1.20", "Se 3.94 -2.23 0.93", "Se -1.65 -4.44 -1.14", "Se 4.05 2.63 0.94", "Se -1.68 4.63 -1.31"], "next_states_found": [{"higher_by_eV": {"HSE06": 0.07}, "net_spin_μB": 0, "structure": "One Ge lies 1.05 Å inwards and 0.50 Å sideways from a site of Ge, with 1 C at 1.99 Å and 3 Se at 2.40 (×2) and 2.48 Å. One C lies 1.27 Å inwards and 0.75 Å sideways from a site of Se, with 3 Ge at 1.99, 2.06 and 2.08 Å and 1 Se at 2.01 Å. Those two sites are 2.58 Å apart. Of the host's atoms, these have drawn together: Ge–Se from 3.45 to 2.75 Å. Of the host's atoms, these have drawn apart: Ge–Se from 2.57 to 3.71 Å and Ge–Se from 2.57 to 3.96 Å. The sheet bends by 0.4 Å across the cell."}, {"higher_by_eV": {"HSE06": 0.16}, "net_spin_μB": 0, "structure": "One Ge lies 1.13 Å inwards and 0.85 Å sideways from a site of Se, with 1 C at 1.87 Å, 1 Se at 2.40 Å and 1 Ge at 2.52 Å. From it, that site's other neighbours are 1 Ge at 3.14 Å. One C lies 1.23 Å inwards and 1.06 Å sideways from a site of Se, with 1 Se at 1.87 Å and 2 Ge at 1.87 and 2.02 Å. A site of Ge is empty, and around it Se–Se is 3.78 Å, against 3.80 Å in the perfect sheet. Those two sites are 2.53 Å apart. The sheet bends by 0.3 Å across the cell."}]}, {"charge": 1, "method": "HSE06", "net_spin_μB": 1, "structure": "One C lies 0.63 Å inwards and 0.56 Å sideways from a site of Se, with 3 Ge at 1.80, 1.94 and 2.02 Å. Around a taken site of Se, Ge–Ge has closed from 3.94 to 3.21 Å, Ge–Ge has closed from 3.80 to 3.26 Å and Ge–Ge has closed from 3.94 to 3.44 Å. The sheet bends by 0.3 Å across the cell.", "largest_moments_μB": ["Ge 0.41", "Se 0.12", "Se 0.09", "C 0.06"], "Bader_charges_e": ["C -1.37"], "one_electron_levels_in_the_gap_eV": {"HSE06": ["1.68: up, empty, 59% on Ge, 30% on Se, 11% on C", "1.84: up, empty, 56% on Ge, 39% on Se, 5% on C", "0.64: down, empty, 52% on Ge, 43% on Se, 6% on C", "1.72: down, empty, 60% on Ge, 30% on Se, 10% on C", "1.88: down, empty, 56% on Ge, 38% on Se, 5% on C"], "r²SCAN+rVV10 with spin–orbit coupling": ["0.35: empty"]}, "charge_correction_eV": 0.57, "nearest_atoms": ["C 0.00 0.00 0.41", "Ge -0.02 -1.46 -0.64", "Ge -1.64 1.03 0.56", "Ge 1.59 1.12 0.98", "Se 1.92 1.85 -1.44", "Se -1.95 1.92 -1.67", "Ge 1.87 -3.46 1.37", "Ge -1.91 -3.49 1.37", "Se -3.64 -0.39 1.03", "Se 3.65 -0.54 1.06", "Se 1.82 -2.84 -1.17", "Se -1.88 -2.83 -1.18"], "next_states_found": [{"higher_by_eV": {"HSE06": 0.15}, "net_spin_μB": 1, "structure": "One C lies 1.08 Å inwards and 0.69 Å sideways from a site of Se, with 1 Se at 2.01 Å and 3 Ge at 2.02, 2.06 and 2.08 Å. Around a taken site of Se, Ge–Ge has closed from 3.80 to 3.20 Å and Ge–Ge has closed from 3.94 to 3.45 Å. Of the host's atoms, these have drawn apart: Ge–Se from 2.57 to 3.57 Å. The sheet bends by 0.4 Å across the cell."}]}, {"charge": 0, "method": "HSE06", "net_spin_μB": 0, "structure": "One C lies 0.59 Å inwards and 0.48 Å sideways from a site of Se, with 3 Ge at 1.80 and 2.01 (×2) Å. Around a taken site of Se, Ge–Ge has closed from 3.80 to 3.19 Å and Ge–Ge has closed from 3.94 to 3.39 Å (×2).", "Bader_charges_e": ["C -1.36"], "one_electron_levels_in_the_gap_eV": {"HSE06": ["1.69: empty, 52% on Ge, 33% on Se, 15% on C"], "r²SCAN+rVV10 with spin–orbit coupling": ["1.15 (×2): empty"]}, "nearest_atoms": ["C 0.00 0.00 0.61", "Ge 0.00 -1.31 -0.63", "Ge 1.59 1.08 1.18", "Ge -1.59 1.08 1.18", "Se -1.91 1.88 -1.22", "Se 1.92 1.88 -1.22", "Ge 1.89 -3.38 1.34", "Ge -1.89 -3.38 1.34", "Se 3.72 -0.54 1.15", "Se -3.72 -0.54 1.15", "Se -1.85 -2.73 -1.17", "Se 1.85 -2.73 -1.17"], "next_states_found": [{"higher_by_eV": {"HSE06": 0.35}, "net_spin_μB": 0, "structure": "One C lies 0.99 Å inwards and 0.53 Å sideways from a site of Se, with 3 Ge at 2.01 (×2) and 2.11 Å and 1 Se at 2.03 Å. Around a taken site of Se, Ge–Ge has closed from 3.80 to 3.06 Å. Of the host's atoms, these have drawn apart: Ge–Se from 2.57 to 3.58 Å. The sheet bends by 0.3 Å across the cell."}]}, {"charge": -1, "method": "HSE06", "net_spin_μB": 1, "structure": "One C lies 0.60 Å inwards and 0.29 Å sideways from a site of Se, with 3 Ge at 1.92 and 1.98 (×2) Å. Around a taken site of Se, Ge–Ge has closed from 3.80 to 3.06 Å, Ge–Ge has closed from 3.94 to 3.41 Å and Ge–Ge has closed from 3.94 to 3.42 Å. The sheet bends by 0.2 Å across the cell.", "largest_moments_μB": ["C 0.40", "Ge 0.20", "Se 0.07", "Se 0.06", "Se 0.05", "Se 0.05"], "Bader_charges_e": ["C -1.40"], "one_electron_levels_in_the_gap_eV": {"HSE06": ["0.21: up, filled, 41% on Ge, 40% on Se, 19% on C", "1.42: down, empty, 43% on Ge, 30% on Se, 27% on C"], "r²SCAN+rVV10 with spin–orbit coupling": ["0.29: filled", "1.07: empty"]}, "charge_correction_eV": 0.6, "nearest_atoms": ["C 0.00 0.00 0.42", "Ge 0.00 -0.86 -1.29", "Ge -1.53 1.10 1.04", "Ge 1.53 1.10 1.05", "Se -1.91 2.06 -1.32", "Se 1.91 2.05 -1.32", "Ge 1.86 -3.09 1.12", "Ge -1.86 -3.10 1.12", "Se 1.87 -2.65 -1.35", "Se -1.86 -2.65 -1.35", "Se -3.74 -0.44 0.92", "Se 3.76 -0.44 0.93"]}, {"charge": -2, "method": "HSE06", "net_spin_μB": 0, "structure": "One C lies 0.46 Å inwards and 0.08 Å sideways from a site of Se, with 3 Ge at 1.93 Å. Around a taken site of Se, Ge–Ge has closed from 3.80 to 2.90 Å and Ge–Ge has closed from 3.94 to 3.27 Å (×2). The sheet bends by 0.2 Å across the cell.", "Bader_charges_e": ["C -1.60"], "one_electron_levels_in_the_gap_eV": {"HSE06": ["0.42: filled, 41% on Se, 36% on Ge, 23% on C"], "r²SCAN+rVV10 with spin–orbit coupling": ["0.23 (×2): filled", "0.53 (×2): filled"]}, "charge_correction_eV": 2.38, "nearest_atoms": ["C 0.00 0.00 0.54", "Ge 1.45 1.15 1.10", "Ge -1.45 1.15 1.10", "Ge 0.00 -0.51 -1.32", "Ge 1.85 -2.81 1.06", "Ge -1.85 -2.82 1.05", "Se -1.91 2.21 -1.40", "Se 1.91 2.21 -1.40", "Se 1.90 -2.50 -1.41", "Se -1.90 -2.50 -1.41", "Se 3.77 -0.29 0.92", "Se -3.77 -0.29 0.92"]}], "lowest_neutral_shapes_of_the_search": [{"method": "r²SCAN+rVV10, roughly, in the small cell", "above_the_lowest_eV": 0.0, "net_spin_μB": 0, "structure": "One C lies 0.58 Å inwards and 0.49 Å sideways from a site of Se, with 3 Ge at 1.82 and 2.00 (×2) Å. Around a taken site of Se, Ge–Ge has closed from 3.77 to 3.18 Å, Ge–Ge has closed from 3.95 to 3.39 Å and Ge–Ge has closed from 3.95 to 3.40 Å."}, {"method": "r²SCAN+rVV10, roughly, in the small cell", "above_the_lowest_eV": 0.64, "net_spin_μB": 0, "structure": "One C lies 0.97 Å inwards and 0.60 Å sideways from a site of Se, with 3 Ge at 2.01, 2.03 and 2.11 Å and 1 Se at 2.06 Å. Around a taken site of Se, Ge–Ge has closed from 3.77 to 3.10 Å. Of the host's atoms, these have drawn apart: Ge–Se from 2.56 to 3.48 Å. The sheet bends by 0.2 Å across the cell."}, {"method": "r²SCAN+rVV10, roughly, in the small cell", "above_the_lowest_eV": 0.75, "net_spin_μB": 0, "structure": "One Ge lies 0.23 Å outwards and 1.28 Å sideways from a site of Ge, with 1 C at 2.01 Å and 2 Se at 2.52 and 2.84 Å. One Ge lies 0.08 Å outwards and 1.16 Å sideways from a site of Ge, with 1 C at 2.11 Å and 2 Se at 2.57 and 2.62 Å. From it, that site's other neighbours are 1 Se at 3.76 Å. One C lies 0.86 Å from the sheet's middle plane, in a hollow, with 4 Ge at 1.94, 2.01, 2.09 and 2.11 Å. A site of Se is empty, and around it Ge–Ge is 4.47 Å, against 3.95 Å in the perfect sheet. The sheet bends by 0.3 Å across the cell."}], "run_times": ["r²SCAN+rVV10 single point in our DFT code (48 atoms): 20 s on 4 vCPUs (AMD EPYC).", "r²SCAN+rVV10 rough relaxations of the search, up to eight in turn, in our DFT code, 17 runs (48 atoms): 110 to 2,300 s each on 4 vCPUs (AMD EPYC, Intel Xeon).", "relaxations with a learned potential, and not DFT (48 atoms): 12 s on one shared H100.", "relaxations with the learned potential PET-MAD, and not DFT (48 atoms): 80 s on 16 vCPUs (Intel Xeon).", "r²SCAN+rVV10 single point in our DFT code, 7 runs (100 atoms): 39 to 170 s each on 16 vCPUs (AMD EPYC, Intel Xeon).", "r²SCAN+rVV10 relaxation in our DFT code, 14 runs (100 atoms): 85 to 1,186 s each on 16 vCPUs (AMD EPYC, AMD EPYC 9755, Intel Xeon).", "HSE06 single point in our DFT code (100 atoms): 10 s on one H200.", "HSE06 relaxation in our DFT code, 16 runs (100 atoms): 15 to 42 s each on one H100.", "HSE06 relaxation in our DFT code, 3 runs (100 atoms): 305 to 1,987 s each on 16 vCPUs (AMD EPYC 9755, Intel Xeon).", "HSE06 search for a lower electronic state in our DFT code, 6 runs (100 atoms): 38 to 49 s each on one H100.", "r²SCAN+rVV10 search for a lower electronic state in our DFT code, 5 runs (100 atoms): 306 to 1,394 s each on 16 vCPUs (Intel Xeon).", "screened hybrid single point in our DFT code (100 atoms): 30 s on one H200.", "screened hybrid single point with a search for a lower electronic state in our DFT code, 5 runs (100 atoms): 48 to 111 s each on one H100.", "rev-vdW-DF2 single point in our DFT code (100 atoms): 35 s on 16 vCPUs (AMD EPYC).", "rev-vdW-DF2 relaxation with a search for a lower electronic state in our DFT code, 5 runs (100 atoms): 119 to 698 s each on 16 vCPUs (AMD EPYC, Intel Xeon).", "r²SCAN+rVV10 spin–orbit single point in our DFT code (100 atoms): 13 s on one H200.", "r²SCAN+rVV10 spin–orbit single point with a search for a lower electronic state in our DFT code, 5 runs (100 atoms): 13 to 36 s each on one H100."]}